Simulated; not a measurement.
{"material": "amorphous SiO₂/largely crystalline HfO₂ with an oxide layer of 75% Tl and 25% La", "family": "dipole layers between amorphous silica and largely crystalline hafnia", "design": {"dopant": "Tl", "codopant": "La", "share": 25}, "added_cations_1e14_per_cm2": {"La": 1.81, "Tl": 5.44}, "method": "Learned potentials made this structure. NEP89 quenched the two films, and PET-MAD relaxed them, and then, with every mass set to 25 u, melted the middle of the stack at 5000 K, held it at 3200 K for 4.5 ps, cooled it to 1400 K in 9 ps and then to 100 K, and relaxed it. r²SCAN at 500 eV (PAW, Γ point, dipole correction) then relaxed it for up to 12 steps, towards 0.12 eV/Å. Atoms tagged 0 stayed where the potentials put them, and those tagged 2 moved as one body. The undoped stacks' and crystalline oxides' values were calculated beforehand in the DFT code, with the same PAW files. A threshold shift is the vacuum step of a blank, which is the same stack with a layer of HfO₂, less this stack's.", "check_against_measurements": "This method missed its check: for six elements, differences between mean shifts were 0.32 V off, where 0.25 was allowed and predicting no change gives 0.44. That supports a large change's direction, and not its size. The other quantities are unchecked. No measured shift was compared for Tl.", "limits": "There is no silicon channel, gate metal or fixed charge, and the layer was put at the interface by hand. The potentials have no explicit long-range electrostatics. PET-MAD's energies favour large dipoles more than r²SCAN's do, so it probably exaggerates differences between layers. The slab's free faces can set its gap. The melt's height is fixed by an assumed volume for each oxide, which the added thickness mostly repeats.", "note": "This is one small glass. Its step scatters from glass to glass by 0.6 to 1.2 V, depending on the layer, so only the mean of many is a prediction. A state's shares are as the DFT code divides it among the atoms, and another division would give other shares.", "zero_of_the_shifts": "The blank only adds HfO₂ to HfO₂, which should shift nothing, yet its vacuum step lies 0.26 ± 0.05 V from that of the stack with no layer, for an unknown cause. So the zero of these shifts is unsure by about that much, and those from the blank were mostly more negative than the measured ones.", "threshold_shift_of_all_cells_V": {"mean": -1.09, "standard_error": 0.087, "cells": 125, "mean_from_the_stack_with_no_layer": -0.82}, "r2SCAN": {"vacuum_step_hafnia_less_silica_eV": 0.588, "slab_gap_eV": 2.865, "highest_filled_state_shares": {"O": 0.95, "Si": 0.0, "Hf": 0.05, "Tl": 0.0, "La": 0.0}, "lowest_empty_state_shares": {"O": 0.31, "Si": 0.01, "Hf": 0.02, "Tl": 0.61, "La": 0.05}, "threshold_shift_V": -2.18, "largest_force_left_eV_per_angstrom": 0.091, "dopants": {"La": {"effective_coordination_number": 4.81, "oxygen_bond_angstrom": 2.343, "share_of_its_oxygens_on_Si": 0.1, "share_of_its_oxygens_on_Hf": 1.0}, "Tl": {"effective_coordination_number": 2.87, "oxygen_bond_angstrom": 2.496, "share_of_its_oxygens_on_Si": 0.31, "share_of_its_oxygens_on_Hf": 0.75}}, "Si_O_Si_bridges": 46, "oxygens_on_one_Si": 4, "O_O_bonds": 0}, "structure_from_the_learned_potentials": {"cell_angstrom": [10.5, 10.5, 29.0], "elements": "O O O Si O O Si O O Si Si Si O O Si Si O Si O Si O Si Si Si O O Si O Si O O O Si Si O O Si O O Si O O Si O O O O O O O O O O Si O Si Si O O Si O O O O O O O O Si O O O O O O O Hf Hf Hf Hf Hf Hf O Hf O Hf O O O O Hf O Hf O O O Hf O O Hf O O O O O O Hf Hf O O O O Hf Hf O O O O O O O O O O Hf O O O O O Hf Hf Hf Hf O Hf O Hf O O O O O Hf Tl Tl O O Tl O O O O La Tl La Tl Tl", "tags": "10010000100000111011110111110010001010000100001011110011000110000111010121122221211111121222112222112211111121212121211121222121221122221212122111111111111111", "positions_angstrom": [[1.336, 10.314, 12.616], [1.394, 6.51, 7.364], [8.62, 4.161, 5.106], [0.306, 6.589, 10.969], [8.257, 10.079, 8.646], [5.277, 7.773, 5.578], [3.845, 8.242, 6.146], [9.301, 0.424, 6.545], [5.034, 8.336, 10.117], [4.896, 7.31, 8.857], [1.675, 0.043, 8.732], [8.517, 4.153, 8.234], [9.757, 8.275, 7.278], [2.667, 0.768, 7.695], [8.356, 10.044, 10.327], [7.015, 2.342, 10.973], [5.669, 2.457, 11.904], [6.628, 7.547, 6.432], [4.15, 5.983, 9.511], [2.642, 0.204, 11.756], [4.044, 2.204, 9.85], [7.233, 8.634, 12.898], [4.367, 3.67, 6.149], [4.533, 8.254, 11.656], [9.923, 9.974, 10.816], [9.648, 5.618, 11.623], [8.159, 5.035, 11.12], [0.426, 7.842, 12.039], [2.022, 5.938, 5.981], [6.277, 7.185, 7.999], [7.674, 8.904, 11.308], [3.202, 4.806, 6.015], [3.911, 0.792, 6.684], [8.727, 9.536, 7.196], [6.523, 2.66, 9.456], [3.847, 7.892, 7.75], [10.498, 9.437, 12.261], [3.892, 2.138, 5.726], [4.679, 3.568, 7.738], [0.535, 7.675, 8.084], [0.061, 2.708, 6.275], [8.123, 3.408, 11.513], [7.195, 4.681, 5.777], [7.486, 8.92, 6.364], [1.434, 8.998, 8.328], [0.747, 5.16, 5.264], [9.548, 9.681, 13.514], [3.81, 9.864, 5.904], [10.447, 7.154, 9.513], [7.712, 0.906, 10.929], [5.666, 8.079, 12.773], [3.121, 1.702, 12.189], [7.202, 4.192, 7.315], [10.064, 4.243, 5.926], [6.866, 5.733, 11.635], [3.301, 5.691, 10.877], [5.148, 2.332, 8.667], [7.341, 6.294, 5.716], [0.371, 0.977, 8.531], [4.137, 2.692, 11.386], [2.262, 0.103, 10.214], [2.702, 7.331, 5.392], [9.688, 4.899, 7.377], [8.979, 2.593, 8.351], [5.714, 4.137, 5.299], [1.673, 5.72, 10.806], [3.712, 4.254, 11.526], [8.316, 5.034, 9.527], [9.943, 1.676, 7.399], [3.619, 6.929, 11.882], [5.21, 1.019, 7.68], [3.793, 9.626, 12.1], [10.06, 0.833, 23.893], [8.038, 6.882, 18.102], [10.101, 1.842, 19.918], [1.31, 3.226, 21.878], [3.063, 4.644, 22.359], [1.31, 1.981, 23.465], [8.316, 7.226, 23.469], [8.499, 0.216, 15.084], [6.562, 4.645, 22.358], [8.348, 2.993, 19.727], [8.008, 4.252, 18.128], [8.312, 8.181, 19.75], [8.346, 1.602, 18.159], [3.103, 0.392, 18.448], [7.91, 7.418, 13.704], [8.322, 8.475, 21.886], [6.559, 4.384, 20.261], [1.312, 5.754, 22.078], [10.063, 9.89, 22.371], [1.314, 8.476, 21.885], [1.332, 2.981, 19.714], [10.084, 7.148, 19.814], [10.066, 8.522, 23.848], [3.062, 8.524, 23.842], [8.312, 1.979, 23.464], [3.06, 3.276, 23.834], [3.108, 7.079, 20.092], [6.498, 5.658, 18.672], [10.061, 3.275, 23.839], [4.811, 0.506, 22.075], [3.065, 1.856, 19.937], [6.514, 9.631, 20.206], [8.65, 2.027, 14.55], [4.818, 4.33, 18.273], [4.827, 8.24, 19.747], [3.123, 5.628, 18.651], [4.813, 5.758, 22.07], [1.591, 4.254, 18.147], [6.559, 3.275, 23.829], [3.072, 4.377, 20.258], [3.06, 9.892, 22.368], [6.665, 0.402, 18.553], [3.066, 6.081, 23.887], [3.212, 0.095, 16.308], [8.314, 0.502, 22.079], [10.058, 4.339, 20.128], [1.352, 1.551, 18.109], [8.335, 9.591, 18.357], [3.061, 0.836, 23.89], [6.612, 1.866, 20.007], [1.309, 0.504, 22.08], [4.809, 3.232, 21.875], [6.561, 9.893, 22.367], [4.876, 1.516, 18.21], [6.563, 6.082, 23.886], [4.81, 6.828, 18.126], [8.317, 3.226, 21.877], [8.314, 5.755, 22.075], [10.053, 0.334, 18.496], [4.832, 2.934, 19.75], [4.81, 1.982, 23.459], [4.815, 7.228, 23.465], [10.062, 6.08, 23.891], [10.063, 4.641, 22.363], [10.111, 9.634, 20.222], [1.313, 7.227, 23.47], [1.326, 9.559, 18.259], [6.564, 8.524, 23.839], [3.146, 9.634, 20.126], [4.813, 8.48, 21.883], [6.559, 0.835, 23.888], [1.339, 8.194, 19.742], [6.796, 3.024, 16.126], [1.49, 1.998, 15.783], [6.95, 9.892, 13.888], [10.045, 0.037, 16.351], [1.326, 8.824, 15.965], [1.599, 6.894, 18.062], [6.81, 0.26, 16.353], [6.515, 7.086, 20.117], [4.955, 9.495, 18.095], [5.064, 9.511, 15.775], [10.239, 2.565, 12.893], [10.066, 5.612, 18.11], [6.01, 5.64, 13.746], [9.798, 6.448, 14.32]]}, "structure_after_r2SCAN": {"cell_angstrom": [10.5, 10.5, 29.0], "elements": "O O O Si O O Si O O Si Si Si O O Si Si O Si O Si O Si Si Si O O Si O Si O O O Si Si O O Si O O Si O O Si O O O O O O O O O O Si O Si Si O O Si O O O O O O O O Si O O O O O O O Hf Hf Hf Hf Hf Hf O Hf O Hf O O O O Hf O Hf O O O Hf O O Hf O O O O O O Hf Hf O O O O Hf Hf O O O O O O O O O O Hf O O O O O Hf Hf Hf Hf O Hf O Hf O O O O O Hf Tl Tl O O Tl O O O O La Tl La Tl Tl", "tags": "10010000100000111011110111110010001010000100001011110011000110000111010121122221211111121222112222112211111121212121211121222121221122221212122111111111111111", "positions_angstrom": [[1.374, 10.362, 12.557], [1.394, 6.51, 7.364], [8.62, 4.161, 5.106], [0.394, 6.525, 10.911], [8.257, 10.079, 8.646], [5.277, 7.773, 5.578], [3.845, 8.242, 6.146], [9.301, 0.424, 6.545], [5.049, 8.343, 10.1], [4.896, 7.31, 8.857], [1.675, 0.043, 8.732], [8.517, 4.153, 8.234], [9.757, 8.275, 7.278], [2.667, 0.768, 7.695], [8.414, 10.012, 10.31], [7.088, 2.316, 10.946], [5.752, 2.438, 11.89], [6.628, 7.547, 6.432], [4.198, 5.968, 9.499], [2.703, 0.214, 11.728], [4.062, 2.216, 9.855], [7.371, 8.603, 12.791], [4.367, 3.67, 6.149], [4.587, 8.254, 11.653], [9.982, 9.952, 10.8], [9.703, 5.625, 11.583], [8.206, 5.025, 11.119], [0.703, 7.82, 11.852], [2.022, 5.938, 5.981], [6.277, 7.185, 7.999], [7.776, 8.782, 11.186], [3.202, 4.806, 6.015], [3.911, 0.792, 6.684], [8.727, 9.536, 7.196], [6.541, 2.632, 9.436], [3.847, 7.892, 7.75], [10.666, 9.335, 12.164], [3.892, 2.138, 5.726], [4.679, 3.568, 7.738], [0.535, 7.675, 8.084], [0.061, 2.708, 6.275], [8.204, 3.385, 11.442], [7.195, 4.681, 5.777], [7.486, 8.92, 6.364], [1.434, 8.998, 8.328], [0.747, 5.16, 5.264], [9.799, 9.283, 13.489], [3.81, 9.864, 5.904], [10.464, 7.08, 9.468], [7.74, 0.857, 10.9], [5.746, 8.212, 12.752], [3.229, 1.679, 12.195], [7.202, 4.192, 7.315], [10.064, 4.243, 5.926], [6.897, 5.689, 11.642], [3.377, 5.666, 10.881], [5.148, 2.332, 8.667], [7.341, 6.294, 5.716], [0.371, 0.977, 8.531], [4.222, 2.686, 11.394], [2.305, 0.124, 10.186], [2.702, 7.331, 5.392], [9.688, 4.899, 7.377], [8.979, 2.593, 8.351], [5.714, 4.137, 5.299], [1.758, 5.652, 10.744], [3.798, 4.241, 11.542], [8.314, 5.045, 9.514], [9.943, 1.676, 7.399], [3.723, 6.896, 11.888], [5.21, 1.019, 7.68], [3.806, 9.603, 12.05], [10.877, 0.977, 23.435], [8.845, 7.065, 17.583], [10.876, 1.994, 19.474], [2.127, 3.371, 21.419], [3.88, 4.788, 21.9], [2.127, 2.125, 23.007], [9.133, 7.37, 23.01], [9.077, 0.261, 14.836], [7.379, 4.789, 21.9], [9.138, 3.155, 19.276], [8.81, 4.419, 17.658], [9.122, 8.346, 19.285], [9.105, 1.769, 17.7], [3.874, 0.572, 18.046], [7.881, 7.357, 13.671], [9.139, 8.619, 21.428], [7.37, 4.547, 19.785], [2.129, 5.898, 21.62], [10.88, 10.034, 21.913], [2.131, 8.62, 21.427], [2.12, 3.145, 19.271], [10.889, 7.305, 19.346], [10.883, 8.666, 23.39], [3.879, 8.668, 23.383], [9.128, 2.123, 23.005], [3.877, 3.42, 23.375], [3.92, 7.217, 19.639], [7.317, 5.832, 18.202], [10.878, 3.419, 23.38], [5.628, 0.65, 21.616], [3.857, 2.02, 19.5], [7.33, 9.763, 19.754], [9.239, 1.958, 14.041], [5.645, 4.511, 17.79], [5.621, 8.382, 19.325], [3.939, 5.794, 18.185], [5.63, 5.902, 21.612], [2.418, 4.413, 17.689], [7.376, 3.419, 23.371], [3.902, 4.534, 19.784], [3.877, 10.036, 21.909], [7.422, 0.564, 18.156], [3.884, 6.225, 23.428], [3.894, 0.319, 15.895], [9.131, 0.646, 21.621], [10.872, 4.483, 19.66], [2.114, 1.73, 17.682], [9.116, 9.752, 17.875], [3.878, 0.98, 23.431], [7.402, 2.029, 19.579], [2.126, 0.648, 21.622], [5.626, 3.376, 21.417], [7.378, 10.037, 21.908], [5.663, 1.721, 17.768], [7.38, 6.226, 23.428], [5.626, 7.023, 17.656], [9.134, 3.37, 21.419], [9.131, 5.899, 21.616], [10.832, 0.499, 18.064], [5.628, 3.119, 19.303], [5.627, 2.126, 23.001], [5.632, 7.372, 23.006], [10.879, 6.224, 23.432], [10.88, 4.786, 21.905], [10.894, 9.777, 19.754], [2.13, 7.371, 23.011], [2.108, 9.735, 17.815], [7.381, 8.668, 23.38], [3.914, 9.777, 19.696], [5.63, 8.624, 21.424], [7.376, 0.979, 23.429], [2.15, 8.351, 19.293], [7.465, 3.135, 15.808], [2.14, 2.176, 15.376], [7.345, 9.969, 13.64], [10.78, 0.224, 15.9], [2.056, 8.995, 15.539], [2.43, 7.079, 17.596], [7.447, 0.411, 16.02], [7.341, 7.234, 19.643], [5.652, 9.705, 17.742], [5.652, 9.587, 15.436], [10.669, 2.732, 12.424], [10.898, 5.758, 17.68], [6.016, 5.634, 13.773], [9.864, 6.857, 14.556]]}, "run_times": ["melt and quench of 2 cells with the learned potential PET-MAD, 64 runs (158 atoms): 2,806 to 4,915 s each on 4 vCPUs (AMD EPYC, Intel Xeon).", "r²SCAN relaxation, 125 runs (158 atoms): 82 to 870 s each on 16 vCPUs (AMD EPYC, Intel Xeon).", "HSE06 single point, 4 runs (158 atoms): 416 to 994 s each on 16 vCPUs (AMD EPYC, Intel Xeon)."]}